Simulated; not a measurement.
{"formula": "La3CoAlS7", "space_group": "P6_3", "property": "altermagnetism and spin splitting", "method": {"name": "r²SCAN", "program": "dft", "known_error": "Its classing of a given order agreed with a second analysis for all 137 antiferromagnets in our tests, so it is as sure as the calculated order and structure."}, "notes": ["In the calculated order, spins are opposed in half of the Co–Co pairs at 3.06 Å. The real crystal's pattern can be another.", "The remaining notes are on the crystal's structure and ground state.", "r²SCAN can choose the wrong magnetic order, or give one to a crystal that really has none."], "caution": "The crystal's structure or ground state is in some doubt; see the notes after the results.", "values": {"is_altermagnet": false, "largest_spin_moment_within_a_sphere_μB": 2.44, "best_other_order_less_best_altermagnet_meV_per_magnetic_atom": -2.2}, "structure": {"cell": {"a": 10.153, "c": 6.128}, "sites": [["La", "6c", 0.1438, 0.3742, 0], ["Co", "2a", 0, 0, 0.292], ["Al", "2b", "1/3", "2/3", 0.4225], ["S", "2b", "1/3", "2/3", 0.7845], ["S", "6c", 0.0892, 0.2271, 0.5614], ["S", "6c", 0.1003, 0.5791, 0.2786]], "relaxed_in": "r²SCAN", "starting_structure": "a calculated one from the Materials Project"}, "ground_state": {"method": "r²SCAN", "program": "dft", "energy_above_hull_meV_per_atom": 7, "magnetic_order": "antiferromagnetic"}, "notes_on_the_results": {"notes": ["It isn't an altermagnet, since a translation takes one spin's atoms to the other's, which makes the two spins' bands the same at every k-point. Of the orders that were searched, the best altermagnet lies 2.2 meV per Co higher.", "The remaining notes are on the crystal's structure and ground state.", "In its magnetic order, a distortion shifts atoms by up to 0.04 Å, which is averaged out in the structure that is given.", "Without a U, the gap in r²SCAN of a compound with moments on an open d shell can be several times too narrow."]}}